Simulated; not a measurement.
{"formula": "Sr2Sb2O2Se3", "space_group": "C2/m", "property": "Mössbauer parameters", "of": {"nucleus": "121Sb"}, "method": {"name": "r²SCAN", "program": "dft", "known_error": "In our tests its isomer shifts missed 16 measured ones by 0.5 mm/s on average, and its quadrupole couplings missed 83 measured ones of various elements, three of them Sb's, by 10% in the median."}, "notes": ["The parameters are for atoms at rest. Velocities are for the γ ray of 37.13 keV. The coupling is eQVzz, for the ground level's tabulated quadrupole moment Q of −543 mb (Stone, IAEA, INDC(NDS)-0833, 2021).", "The isomer shift is against InSb, from the density at the nucleus by a straight line that is fitted to the measured shifts of 16 sites. In our tests that line put InSb itself at +0.47 mm/s, and not at zero. How well it ranks similar crystals hasn't been tested.", "Spin–orbit coupling is left out, which can move the gradients at and beside Sb. In our tests it moved some heavy elements' by next to nothing, and Bi's in Bi₂Se₃ by over half.", "The remaining notes are on the crystal's structure and ground state.", "A measured crystal that otherwise matches it is reported with a distortion to a lower symmetry, which the calculated one lacks."], "caution": "The crystal's structure or ground state is in some doubt; see the notes after the results.", "values": {"sites": {"Sb": {"isomer_shift_mm_per_s": -5.38, "quadrupole_coupling_mm_per_s": 9.78, "Vzz_1e21_V_per_m2": -22.3, "asymmetry": 0.07, "Vzz_axis": "towards a neighbouring O"}}}, "structure": {"cell": {"a": 13.393, "b": 4.036, "c": 9.559, "beta": 123.41}, "sites": [["Sr", "4i", 0.1022, 0, 0.3938], ["Sb", "4i", 0.3082, 0, 0.8553], ["O", "4i", 0.3137, 0, 0.6547], ["Se", "2a", 0, 0, 0], ["Se", "4i", 0.3686, 0, 0.2966]], "relaxed_in": "r²SCAN", "starting_structure": "a measured one from the Crystallography Open Database"}, "ground_state": {"method": "r²SCAN", "program": "dft", "energy_above_hull_meV_per_atom": 0, "magnetic_order": "none"}, "notes_on_the_results": {"notes": ["By Löwdin's projections, Sb's valence shell holds 1.79 s and 2.25 p electrons, of which the p orbital along the axis of Vzz holds 0.74 electrons, and the two across it 0.76 each on average. These counts move charge from anions to cations, so they compare only between sites with like neighbours, and to about 0.03 electron. In our tests an imbalance of under 0.2 electron followed the gradient poorly. In a few test crystals an s electron was worth about −19 mm/s of shift, and a p electron +1.", "The remaining notes are on the crystal's structure and ground state.", "The crystal's relaxation began in space group P2_1/c with 18 atoms in the primitive cell, and ended within 0.03 Å of the higher symmetry of space group C2/m.", "Without spin–orbit coupling, a narrow gap in r²SCAN of a compound of Sb, Te, Hg or Tl can be too wide as well as too narrow."]}, "run_times": {"this_property": ["r²SCAN single point with electric field gradients (9 atoms, 200 k-points): 11 s on 4 vCPUs (AMD EPYC).", "r²SCAN single point (9 atoms, 200 k-points): 15 s on 4 vCPUs (AMD EPYC).", "Together these used 1.7 vCPU-minutes."]}}